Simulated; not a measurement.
{"formula": "Eu3S4", "space_group": "I-43d", "property": "the band gap in the modified Becke–Johnson potential, a semilocal stand-in for a hybrid", "method": {"name": "the mBJ potential, starting from the crystal as relaxed in r²SCAN", "program": "VASP 6.6.1", "run_in": "mBJ", "in_general": "Tran and Blaha's potential (2009) is made for gaps. It is self-consistent on the ground state's structure and magnetic order, without spin–orbit coupling. In our tests against measured gaps, it erred by 0.2 eV without bias for 29 common s–p semiconductors, where r²SCAN was 0.55 too low. mBJ averaged 0.7 too low for wide-gap insulators, 0.4 for empty d shells and 1.3 for copper(I). Open d shells can be far off. VASP gives the potential and its levels, and our own scripts find the band edges.", "caveats": ["In an insulator, potentials of this kind put the f levels of Eu too near the Fermi level. So a real gap that involves them usually comes out too small, and is often missing where the shell holds electrons. With a partly filled shell mBJ's gap can also depend on the program. In our four tests, VASP and an all-electron code differed by 0.2 eV with Gd, and by 0.6 to 1.2 with Eu or Np, in both directions.", "The ground state's runs didn't search the filling of the open d or f shell, so a state of lower energy, perhaps with a gap, may have been missed.", "The authors of mBJ fitted its two parameters to the measured band gaps of 23 solids, and this crystal may have been among them."]}, "notes": ["In an insulator, potentials of this kind put the f levels of Eu too near the Fermi level. So a real gap that involves them usually comes out too small, and is often missing where the shell holds electrons. With a partly filled shell mBJ's gap can also depend on the program. In our four tests, VASP and an all-electron code differed by 0.2 eV with Gd, and by 0.6 to 1.2 with Eu or Np, in both directions."], "values": {"band_gap_in_mBJ_in_eV": 0, "excess_of_the_least_direct_gap_over_the_band_gap_in_mBJ_in_eV": null}, "structure": {"cell": {"a": 8.576}, "sites": [["Eu", "12a", 0.375, 0, 0.25], ["S", "16c", 0.0724, 0.0724, 0.0724]], "relaxed_in": "r²SCAN", "starting_structure": "a measured one from the Crystallography Open Database"}, "notes_on_the_results": {"notes": ["Band gap in mBJ, by VASP, on the structure and in the magnetic order that r²SCAN gave: none, as the valence and conduction bands overlap, by at least 0.12 eV. It is a half-metal, with a gap of 3.29 eV in the minority spin. It keeps the ground state's symmetry and order of moments, so a gapped state with the orbitals or the charges ordered otherwise would be missed.", "The potential's strength c, which follows from the cell's mean of |∇ρ|/ρ, is 1.25. Becke and Johnson's own potential has c = 1.", "Band gap in r²SCAN itself, by our DFT code in the ground state: none, as the valence and conduction bands overlap, by at least 0.14 eV.", "Moments within atomic spheres in mBJ: Eu 6.34 μB (r²SCAN has 6.47), S 0.06 μB (r²SCAN has 0.19)."]}, "run_times": {"this_calculation": ["VASP, mBJ ground state and band-edge search, including its r²SCAN start (14 atoms, 5×5×5 k-mesh, spin-polarised): 22 min on 16 vCPUs (AMD EPYC)."]}}